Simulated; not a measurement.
{"series": "Reduction of M(IV) with 1 × fluoride, at a net charge of −1, to M(II), with a proton for each electron", "what_changes": "the element M", "about": "These values are gathered from the members' own records, and the series may have further members that aren't given here. A pair of members is compared in the methods that have both. The methods disagree on it if two put it in opposite orders, each by more than any stated margin, and it's otherwise too close to tell if one is within that margin. Signs are counted likewise. A percentage is null where the mean size is within the margin. Agreement between methods doesn't show that they're right.", "quantities": [{"quantity": "standard potential against the hydrogen electrode, in V, with 12 outer waters", "methods_and_checks": ["Single points in def2-TZVPD and SMD water, with any CCSD(T) in a local approximation (DLPNO) and near its basis limit, on B3LYP-D4's structures and vibrations of the lowest forms that a learned potential proposed, at 25 °C. Any CCSD(T) has ωB97M-V's outer waters. All methods share their arrangements, which scatter by about 6 kJ/mol a solute, so small differences between members may be chance. Against 76 potentials that were measured, or follow from measured constants, ωB97M-V's values with 12 outer waters were 0.20 V off on average (34% of their mean size), with a mean error of +0.12. The other methods' average misses were: PBE0-D3(BJ) 0.19, r²SCAN-D4 0.31, CCSD(T) 0.08 (on 12). Between like-charged cases that differ only in the ion or the ligand, the 104 changes were off by 35% of their measured mean size, and 96% of the 83 of 0.2 V or more had the right sign. Within one oxidation state, the 46 changes were off by 14% of their measured mean size, and 100% of the 35 of 0.2 V or more had the right sign. The check of ωB97M-V, whose marks were 0.3 V, 50% and 85%, was passed."], "members": [{"member": "Ge", "note": "[GeF(OH)₄]⁻ + 2 H⁺ + 2 e⁻ ⇌ [GeF(OH)₂]⁻ + 2 H₂O.", "ωB97M-V": -0.18, "PBE0-D3(BJ)": -0.11, "r²SCAN-D4": -0.25, "CCSD(T)": -0.13}, {"member": "Sn", "note": "[SnF(OH)₄(H₂O)]⁻ + 2 H⁺ + 2 e⁻ ⇌ [SnF(OH)₂]⁻ + 3 H₂O.", "ωB97M-V": 0.0, "PBE0-D3(BJ)": 0.13, "r²SCAN-D4": -0.05, "CCSD(T)": -0.02}], "agreement": {"margin": 0.05, "all methods": {"on_each_member's_sign": {"agree": 1, "disagree": 0, "too_close_to_tell": 1}, "on_each_pair's_order": {"agree": 1, "disagree": 0}}, "PBE0-D3(BJ) against ωB97M-V": {"on_each_member's_sign": {"agree": 1, "disagree": 0, "too_close_to_tell": 1}, "on_each_pair's_order": {"agree": 1, "disagree": 0}, "mean_difference": 0.1, "mean_absolute_difference_as_percent_of_the_mean_size": 111.1, "mean_absolute_difference_in_changes_between_members_as_percent_of_their_mean_size": 33.3}, "r²SCAN-D4 against ωB97M-V": {"on_each_member's_sign": {"agree": 1, "disagree": 0, "too_close_to_tell": 1}, "on_each_pair's_order": {"agree": 1, "disagree": 0}, "mean_difference": -0.06, "mean_absolute_difference_as_percent_of_the_mean_size": 66.7, "mean_absolute_difference_in_changes_between_members_as_percent_of_their_mean_size": 11.1}, "CCSD(T) against ωB97M-V": {"on_each_member's_sign": {"agree": 1, "disagree": 0, "too_close_to_tell": 1}, "on_each_pair's_order": {"agree": 1, "disagree": 0}, "mean_difference": 0.015, "mean_absolute_difference_as_percent_of_the_mean_size": 38.9, "mean_absolute_difference_in_changes_between_members_as_percent_of_their_mean_size": 38.9}}}, {"quantity": "standard potential against the hydrogen electrode, in V, with no outer waters", "methods_and_checks": ["Single points in def2-TZVPD and SMD water, with any CCSD(T) in a local approximation (DLPNO) and near its basis limit, on B3LYP-D4's structures and vibrations of the lowest forms that a learned potential proposed, at 25 °C. Each species' form was chosen by ωB97M-V, allowing for outer waters, and so needn't be its lowest without them, or in another method. Against 76 potentials that were measured, or follow from measured constants, ωB97M-V's values with no outer waters were 0.47 V off on average (83% of their mean size), with a mean error of +0.43. The other methods' average misses were: PBE0-D3(BJ) 0.36, r²SCAN-D4 0.27, LC-ωPBE-D3(BJ) 0.44, CCSD(T) 0.29 (on 12). Between like-charged cases that differ only in the ion or the ligand, the 104 changes were off by 29% of their measured mean size, and 99% of the 83 of 0.2 V or more had the right sign. Within one oxidation state, the 46 changes were off by 18% of their measured mean size, and 100% of the 35 of 0.2 V or more had the right sign. The check of ωB97M-V, whose marks were 0.3 V, 50% and 85%, was missed."], "members": [{"member": "Ge", "note": "[GeF(OH)₄]⁻ + 2 H⁺ + 2 e⁻ ⇌ [GeF(OH)₂]⁻ + 2 H₂O.", "ωB97M-V": -0.13, "PBE0-D3(BJ)": -0.12, "r²SCAN-D4": -0.25, "LC-ωPBE-D3(BJ)": -0.21, "CCSD(T)": -0.08}, {"member": "Sn", "note": "[SnF(OH)₄(H₂O)]⁻ + 2 H⁺ + 2 e⁻ ⇌ [SnF(OH)₂]⁻ + 3 H₂O.", "ωB97M-V": 0.26, "PBE0-D3(BJ)": 0.34, "r²SCAN-D4": 0.17, "LC-ωPBE-D3(BJ)": 0.2, "CCSD(T)": 0.24}], "agreement": {"margin": 0.05, "all methods": {"on_each_member's_sign": {"agree": 2, "disagree": 0}, "on_each_pair's_order": {"agree": 1, "disagree": 0}}, "PBE0-D3(BJ) against ωB97M-V": {"on_each_member's_sign": {"agree": 2, "disagree": 0}, "on_each_pair's_order": {"agree": 1, "disagree": 0}, "mean_difference": 0.045, "mean_absolute_difference_as_percent_of_the_mean_size": 23.1, "mean_absolute_difference_in_changes_between_members_as_percent_of_their_mean_size": 17.9}, "r²SCAN-D4 against ωB97M-V": {"on_each_member's_sign": {"agree": 2, "disagree": 0}, "on_each_pair's_order": {"agree": 1, "disagree": 0}, "mean_difference": -0.105, "mean_absolute_difference_as_percent_of_the_mean_size": 53.8, "mean_absolute_difference_in_changes_between_members_as_percent_of_their_mean_size": 7.7}, "LC-ωPBE-D3(BJ) against ωB97M-V": {"on_each_member's_sign": {"agree": 2, "disagree": 0}, "on_each_pair's_order": {"agree": 1, "disagree": 0}, "mean_difference": -0.07, "mean_absolute_difference_as_percent_of_the_mean_size": 35.9, "mean_absolute_difference_in_changes_between_members_as_percent_of_their_mean_size": 5.1}, "CCSD(T) against ωB97M-V": {"on_each_member's_sign": {"agree": 2, "disagree": 0}, "on_each_pair's_order": {"agree": 1, "disagree": 0}, "mean_difference": 0.015, "mean_absolute_difference_as_percent_of_the_mean_size": 17.9, "mean_absolute_difference_in_changes_between_members_as_percent_of_their_mean_size": 17.9}}}]}